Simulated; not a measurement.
{"formula": "CoTcF6", "space_group": "R-3", "property": "relaxed structure and formation energy", "method": {"name": "r²SCAN+U (U = 2.3 eV on Co)", "program": "dft", "known_error": "On oxides and halides with a U in our tests, it missed measured formation enthalpies by 0.03 eV per atom and volumes by 1% on average. Its competing phases and elements may have used any of our builds. Put on one zero, their energies agreed within 0.13 meV per atom in nine of ten, but about one magnetic run in fifty ended in another state."}, "notes": ["A learned potential took the relaxation's first steps, and DFT finished it. No distortion of lower symmetry was looked for, except any that an order of spins or orbitals brings, so the crystal may be unstable against one.", "The hull is built from a list of measured and predicted phases of these elements, in the same method. Most of those were relaxed by a learned potential and then loosely by DFT, which in a few left the potential's cell as it was.", "The energies of the metals with a U, and of O₂, F₂ and Cl₂, each have a shift that is fitted to measured formation enthalpies.", "In our tests on fluorides of Cr and Co, the method favoured the metal's higher valence by about 0.2 eV per metal atom, which bears on the energy above the hull.", "The density takes Tc's mass number as 98.", "The formation energy is relative to Co's fitted energy, hcp Tc and F₂'s fitted energy.", "Our list of phases has no other structure of this formula, so none was compared.", "Technetium has no stable isotope, so this crystal is radioactive.", "r²SCAN+U can choose the wrong magnetic order, or give one to a crystal that really has none."], "caution": "Some of these results are doubtful; see the notes after them.", "structure": {"cell": {"a": 5.14, "c": 13.727}, "sites": [["Co", "3a", 0, 0, 0], ["Tc", "3b", 0, 0, 0.5], ["F", "18f", 0.0099, 0.3759, 0.2486]], "relaxed_in": "r²SCAN+U (U = 2.3 eV on Co)", "before_relaxation": {"source": "a calculated one from the Alexandria database", "space_group": "R-3", "cell": {"a": 5.282, "c": 13.966}, "sites": [["Co", "3a", 0, 0, 0], ["Tc", "3b", 0, 0, 0.5], ["F", "18f", 0.0072, 0.3908, 0.2483]]}}, "values": {"formation_energy_eV_per_atom": -2.451, "energy_above_hull_meV_per_atom": 0, "band_gap_eV": 2.56, "gap_is_direct": false, "least_direct_gap_eV": 3.48, "density_g_per_cm3": 4.29, "volume_Å3_per_atom": 13.09, "magnetic_order": "ferrimagnetic", "kind_of_order_is_decided_in_this_method": true, "net_moment_μB_per_formula_unit": 0.0, "dimensions_of_bonding": 3, "is_polar": false, "nearest_neighbours_Å": {"Tc–F": 1.94, "Co–F": 2.03}, "neighbours": {"Co": "6 F at 2.03 Å [CoF₆ octahedron]", "Tc": "6 F at 1.94 Å [TcF₆ octahedron]", "F": "1 Tc at 1.94 Å and 1 Co at 2.03 Å (Tc–F–Co 141°)"}, "shortest_distances_of_other_pairs_Å": {"Co–Tc": 3.75}, "lowest_mixture_of_other_formulas": [{"formula": "TcF4", "space_group": "Fdd2", "share_of_atoms": 0.625, "formation_energy_eV_per_atom": -2.393, "structure_is_from": "our own calculations"}, {"formula": "CoF2", "space_group": "P4_2/mnm", "share_of_atoms": 0.375, "formation_energy_eV_per_atom": -2.363, "structure_is_from": "the Materials Project"}], "energy_above_that_mixture_meV_per_atom": -69}, "notes_on_the_results": {"notes": ["Through its 6 F, Co shares corners with 6 Tc. Through its 6 F, Tc shares corners with 6 Co.", "The relaxed crystal is itself among the listed phases, one from Alexandria.", "Occupations of the d shells' natural orbitals, out of 1 for each spin, with U = 2.3 eV on Co: Co, majority 1.00 × 3, 0.99 × 2 and minority 1.00 × 2, 0.08 × 2, 0.03.", "The electrons with a U may settle in several states, and this is the lowest that a search found in this cell.", "The band gap runs from the top of the valence bands at the zone-boundary point k = (0, 0.5, 1) in the spin of the negative moments to the bottom of the conduction bands at the zone-boundary point k = (0, 0.5, 1) in the other. The least direct gap within one spin lies at the zone-boundary point k = (0, 0.5, 1). Here k is in the reciprocal axes of the conventional cell.", "The crystal has moments on Tc, which has no U, and in our tests on such compounds the gap in r²SCAN+U was typically a third of HSE06's."]}, "run_times": {"relaxation_and_ground_state": ["The learned potential PET-OMat, first guess at the structure, which DFT may not use (8 atoms): 10 s on 4 vCPUs (AMD EPYC).", "r²SCAN+U single point, 2 runs (8 atoms, 98 k-points, spin-polarised): 19 to 25 s each on 4 vCPUs (Intel Xeon).", "r²SCAN+U search for the lowest filling of the orbitals, 2 runs (8 atoms, 3×3×3 k-mesh, spin-polarised, light settings): 9 s to 2.7 min each on 4 vCPUs (Intel Xeon).", "r²SCAN+U single point, 15 runs: from 7 s (8 atoms, 4×4×4 k-mesh, spin-polarised, light settings) to 29 s (8 atoms, 432 k-points, spin-polarised) on 4 vCPUs (Intel Xeon), summing to 4.0 min.", "r²SCAN+U single point, 5 runs (spin-polarised, light settings): from 6 s (16 atoms, 54 k-points) to 24 s (32 atoms, 32 k-points) on 16 vCPUs (AMD EPYC), summing to 63 s.", "r²SCAN+U relaxation (8 atoms, 98 k-points, spin-polarised, 7 steps): 25 s on 4 vCPUs (Intel Xeon).", "r²SCAN+U single point with band energies (8 atoms, 432 k-points, bands at 91 k-points, spin-polarised): 8 s on 16 vCPUs (AMD EPYC).", "r²SCAN+U single point with band energies (8 atoms, 432 k-points, bands at 10 k-points, spin-polarised): 32 s on 4 vCPUs (Intel Xeon).", "Together these used 54 vCPU-minutes."]}}